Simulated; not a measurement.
{"formula": "C13H17N3O", "space_group": "P2_1", "property": "refractive index and optical absorption", "method": {"name": "r²SCAN+rVV10 by independent particles, moved to HSE06's gap, without excitons, local fields, phonons or spin–orbit coupling", "program": "dft", "known_error": "In our tests on three crystals of molecules or rare-gas atoms the refractive index was 6 to 9% too high, partly because their relaxed cells are denser than the measured ones."}, "notes": ["Local fields, which are strong in a molecule or a molecular ion, would lower the index most along its bonds, and can halve the birefringence, though they hardly changed a carbonate's.", "The onsets rest on HSE06's gap, which is too narrow in such crystals, and leave out excitons, which lower a real edge and so take back much of that error, or reverse it. In our two tests, that gap lay 0.3 and 0.4 eV above the measured edge of absorption.", "Coordinates of k are in the reciprocal axes of the conventional cell.", "The remaining notes are on the crystal's structure and ground state.", "In a crystal of molecules, the gap in r²SCAN+rVV10 was typically 35 to 45% narrower than by G₀W₀ in our tests."], "values": {"refractive_index_at_long_wavelengths": 1.71, "electronic_permittivity": 2.91, "refractive_index_at_589_nm": 1.74, "refractive_index_at_589_nm_by_polarisation": {"along b": 1.61, "at 22° from a": 1.78, "at 26° from c": 1.82}, "birefringence_at_long_wavelengths": 0.182, "birefringence_at_589_nm": 0.206, "abbe_number": 29, "onset_of_direct_absorption_at_1_per_μm_eV": 4.79, "onset_above_band_gap_eV": 0.11, "onset_of_direct_absorption_at_10_per_μm_eV": 4.83, "direct_absorption_at_589_nm_per_μm": 0, "efficiency_of_an_ideal_solar_cell_0.5_μm_thick_by_direct_absorption_percent": 0.0}, "structure": {"cell": {"a": 6.316, "b": 8.515, "c": 10.793, "beta": 93.47}, "sites": [["C", "2a", 0.0432, 0.0036, 0.3395], ["C", "2a", 0.1066, 0.3967, 0.8504], ["C", "2a", 0.14, 0.3058, 0.0348], ["C", "2a", 0.1345, 0.4513, 0.7305], ["C", "2a", 0.0994, 0.8908, 0.1055], ["C", "2a", 0.2439, 0.5613, 0.3507], ["C", "2a", 0.246, 1, 0.2927], ["C", "2a", 0.237, 0.8006, 0.9016], ["C", "2a", 0.2787, 0.942, 0.1751], ["C", "2a", 0.3224, 0.9545, 0.8531], ["C", "2a", 0.4039, 0.5768, 0.2526], ["C", "2a", 0.3882, 0.8765, 0.6431], ["C", "2a", 0.4426, 0.3648, 0.45], ["H", "2a", 0.0236, 0.0481, 0.4322], ["H", "2a", 0.122, 0.4744, 0.321], ["H", "2a", 0.2043, 0.2614, 0.1232], ["H", "2a", 0.167, 0.674, 0.3658], ["H", "2a", 0.1663, 0.7279, 0.827], ["H", "2a", 0.1891, 0.0271, 0.8142], ["H", "2a", 0.2896, 0.4549, 0.693], ["H", "2a", 0.2639, 0.959, 0.6067], ["H", "2a", 0.3222, 0.608, 0.1637], ["H", "2a", 0.3214, 0.2788, 0.4187], ["H", "2a", 0.3147, 0.7613, 0.6528], ["H", "2a", 0.3803, 0.043, 0.3502], ["H", "2a", 0.3664, 0.7344, 0.949], ["H", "2a", 0.3967, 0.0206, 0.9308], ["H", "2a", 0.4351, 0.9345, 0.1393], ["H", "2a", 0.5123, 0.3283, 0.5401], ["H", "2a", 0.5148, 0.6736, 0.2783], ["O", "2a", 0.3436, 0.5131, 0.4663], ["N", "2a", 0.0728, 0.8289, 0.9876], ["N", "2a", 0.2533, 0.344, 0.9413], ["N", "2a", 0.4812, 0.9301, 0.763]], "relaxed_in": "r²SCAN+rVV10", "starting_structure": "a measured one from the Crystallography Open Database"}, "ground_state": {"method": "r²SCAN+rVV10", "program": "dft", "energy_above_hull_meV_per_atom": 177, "magnetic_order": "none"}, "notes_on_the_results": {"notes": ["Every transition is moved up by 1.00 eV, which makes the least direct gap 4.79 eV, as in HSE06. The band gap in HSE06 is 4.68 eV, and without phonons nothing is absorbed between the two.", "The transition across r²SCAN+rVV10's least direct gap, at the zone-boundary point k = (0.5, 0, −0.5), is forbidden or nearly so: its Kane energy 2|p|²/m is under 0.01 eV. The first transition at that point whose mean Kane energy is 1 eV or more lies 0.34 eV higher. But absorption is strong just above that gap, so the transition across the least direct gap doesn't describe the edge.", "The polarisations' onsets lie close together: their spread, from where one reaches 1 per μm to where all do, is 0.01 eV.", "Up to 12 eV, the mean ε₂, smoothed by 0.1 eV, has 5 peaks, of which the lowest in energy and the most prominent are 5.1 at 5.5 eV, 4.1 at 6.2 eV, 1.0 at 8.0 eV and 2.0 at 8.7 eV.", "The remaining notes are on the crystal's structure and ground state.", "Its volume ends 6% smaller than in the measured structure from which it began. The calculation leaves out thermal and zero-point expansion."]}, "run_times": {"this_property": ["HSE06 single point with band energies (68 atoms, 12 k-points, bands at 6 k-points): 1.9 min on 16 vCPUs (Intel Xeon).", "r²SCAN+rVV10 single point with independent-particle optics (68 atoms, 36 k-points, 18-point k-mesh for the optics, 240 bands, k·p interpolation between the k-points): 43 s on 16 vCPUs (Intel Xeon).", "r²SCAN+rVV10 single point with independent-particle optics (68 atoms, 36 k-points, 1 k-point for the optics, 98 empty bands): 29 s on 16 vCPUs (AMD EPYC).", "Together these used 49 vCPU-minutes."]}}